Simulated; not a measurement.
{"formula": "BaSbO2Cl", "space_group": "Cmcm", "property": "Seebeck coefficient against doping and temperature", "of": {"carriers": "electrons"}, "method": {"name": "Boltzmann equation at a constant relaxation time, on r²SCAN's bands with spin–orbit coupling", "program": "The DFT code and BoltzTraP2 26.3.1", "known_error": "In our only tests with gaps over 1 eV in r²SCAN, on three oxides and TiCoSb, whose gaps reach 2.2 eV, it fell short of all 14 measured coefficients, typically by a third."}, "notes": ["BoltzTraP2 interpolated the bands from 232 k-points that symmetry leaves distinct, and misses further points near the edges by about 1 meV.", "Each mass is that of one parabolic band with as many electrons and the same conductivity or Seebeck coefficient.", "The values without an axis are for grains of all orientations side by side.", "While one sign of carrier conducts, the coefficient depends on how the relaxation time changes with energy, and not on its length. The second set of values has scattering in proportion to the density of states, which in doped crystals missed measurements by more, nearly always falling short, and sometimes had the wrong sign.", "The highest power factor is sought among the dopings of 10¹⁷ to 10²¹ per cm³ that give the coefficient the carriers' own sign, and leave the Fermi level within 0.5 eV of the gap.", "Doping only moves the Fermi level in the static crystal's bands, which is crude at 10²¹ per cm³. Phonon drag and polarons are left out, and whether the crystal can be so doped or so heated isn't calculated.", "The remaining notes are on the crystal's structure and ground state.", "The gap in r²SCAN is typically 20 to 30% too narrow, by our tests."], "structure": {"cell": {"a": 5.88, "b": 12.924, "c": 5.544}, "sites": [["Ba", "4c", 0, 0.1278, 0.25], ["Sb", "4c", 0, 0.4311, 0.25], ["O", "8e", 0.2837, 0, 0], ["Cl", "4c", 0, 0.7518, 0.25]], "relaxed_in": "r²SCAN", "starting_structure": "a measured one from the Crystallography Open Database"}, "values": {"net_doping_per_cm3": [1e+18, 1e+19, 1e+20, 1e+21], "seebeck_coefficient_microvolt_per_K": {"300 K": [-561, -364, -179, -37], "600 K": [-641, -443, -248, -71], "900 K": [-682, -483, -286, -100]}, "seebeck_coefficient_with_scattering_by_density_of_states_microvolt_per_K": {"300 K": [-500, -305, -139, -28], "600 K": [-605, -408, -219, -55], "900 K": [-654, -455, -260, -79]}, "seebeck_coefficient_by_axis_microvolt_per_K": {"a": {"300 K": [-557, -360, -175, -32], "600 K": [-635, -436, -241, -57], "900 K": [-669, -471, -273, -76]}, "b": {"300 K": [-546, -349, -164, -26], "600 K": [-623, -425, -230, -54], "900 K": [-661, -463, -265, -77]}, "c": {"300 K": [-567, -370, -184, -40], "600 K": [-648, -450, -254, -79], "900 K": [-690, -492, -295, -111]}}, "conductivity_over_relaxation_time_1e18_per_ohm_m_s": {"300 K": [0.031, 0.31, 3.0, 25], "600 K": [0.028, 0.28, 2.7, 24], "900 K": [0.026, 0.26, 2.6, 23]}, "conductivity_over_relaxation_time_by_axis_1e18_per_ohm_m_s": {"a": {"300 K": [0.026, 0.26, 2.5, 19], "600 K": [0.023, 0.23, 2.2, 17], "900 K": [0.02, 0.2, 2.0, 16]}, "b": {"300 K": [0.013, 0.13, 1.2, 7.4], "600 K": [0.01, 0.1, 0.98, 6.9], "900 K": [0.0087, 0.087, 0.84, 6.3]}, "c": {"300 K": [0.054, 0.54, 5.3, 48], "600 K": [0.051, 0.51, 5.1, 47], "900 K": [0.049, 0.49, 4.9, 46]}}, "fermi_level_above_the_conduction_band_bottom_eV": {"300 K": [-0.1, -0.04, 0.03, 0.21], "600 K": [-0.26, -0.14, -0.01, 0.21], "900 K": [-0.44, -0.26, -0.07, 0.19]}, "conductivity_mass_in_electron_masses": {"300 K": [0.91, 0.92, 0.95, 1.1], "600 K": [1.0, 1.0, 1.0, 1.2], "900 K": [1.1, 1.1, 1.1, 1.2]}, "seebeck_mass_in_electron_masses": {"300 K": [1.7, 1.7, 1.7, 1.2], "600 K": [1.6, 1.6, 1.5, 1.2], "900 K": [1.4, 1.4, 1.4, 1.2]}, "highest_power_factor_over_relaxation_time_1e10_W_per_m_K2_s": {"300 K": 9.8, "600 K": 20, "900 K": 29}, "doping_at_that_power_factor_per_cm3": {"300 K": 1e+20, "600 K": 3e+20, "900 K": 4e+20}, "seebeck_coefficient_at_that_power_factor_microvolt_per_K": {"300 K": -151, "600 K": -166, "900 K": -171}, "gap_of_these_bands_eV": 3.31}, "ground_state": {"method": "r²SCAN", "program": "dft", "energy_above_hull_meV_per_atom": 0, "magnetic_order": "none"}, "notes_on_the_results": {"notes": ["The bands have a gap of 3.31 eV, against a gap of 3.34 eV without spin–orbit coupling.", "Within 0.3 eV of their bottom, the conduction bands have minima at a point near k = (0.35, 0.01, 0) (2 valleys). Here k is in the reciprocal axes of the conventional cell. Valleys with a barrier of under 15 meV between them count as one."]}, "run_times": {"this_property": ["r²SCAN+SOC single point with band energies, 3 runs (10 atoms, 48 k-points): from 12 s (bands at 42 k-points) to 25 s (bands at 88 k-points) on 16 vCPUs (AMD EPYC), summing to 62 s.", "BoltzTraP2, band interpolation and Boltzmann transport (10 atoms, 5 bands, 232 irreducible k-points): 4 s on 4 vCPUs (AMD EPYC).", "BoltzTraP2, band interpolation and search for valleys (10 atoms, 5 bands, 232 irreducible k-points): 2 s on 4 vCPUs (AMD EPYC).", "Together these used 17 vCPU-minutes."]}}